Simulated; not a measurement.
{"formula": "Ca3Pd4P4", "space_group": "Immm", "property": "relaxed structure and formation energy", "method": {"name": "r²SCAN", "program": "dft", "known_error": "On compounds other than oxides and halides in our tests, it missed measured formation enthalpies by 0.06 eV per atom and volumes by 1.6% on average. Its competing phases and elements may have used any of our builds. Put on one zero, their energies agreed within 0.13 meV per atom in nine of ten, but about one magnetic run in fifty ended in another state."}, "notes": ["A learned potential took the relaxation's first steps, and DFT finished it. No distortion of lower symmetry was looked for, except any that an order of spins or orbitals brings, so the crystal may be unstable against one.", "The hull is built from a list of measured and predicted phases of these elements, in the same method. Most of those were relaxed by a learned potential and then loosely by DFT, which in a few left the potential's cell as it was.", "In our tests the cohesive energies of 22 transition metals missed by 0.4 eV per atom on average, and a compound carries its elements' errors in proportion.", "The states at the Fermi level are averaged over about 0.1 eV.", "A label such as Ca1 counts that element's sites, in the structure's order.", "The formation energy is relative to fcc Ca, fcc Pd (ferromagnetic in r²SCAN, unlike the real metal; the moments lower that metal by about 10 meV per Pd atom) and black P (measured enthalpies usually start from red P or else from white P, which lies higher)."], "structure": {"cell": {"a": 4.08, "b": 4.094, "c": 24.069}, "sites": [["Ca", "2a", 0, 0, 0], ["Ca", "4j", 0.5, 0, 0.3539], ["Pd", "4i", 0, 0, 0.2492], ["Pd", "4j", 0.5, 0, 0.095], ["P", "4i", 0, 0, 0.453], ["P", "4j", 0.5, 0, 0.192]], "relaxed_in": "r²SCAN", "before_relaxation": {"source": "a calculated one from the Alexandria database", "space_group": "Immm", "cell": {"a": 4.105, "b": 4.134, "c": 24.096}, "sites": [["Ca", "2a", 0, 0, 0], ["Ca", "4j", 0.5, 0, 0.3538], ["Pd", "4i", 0, 0, 0.2493], ["Pd", "4j", 0.5, 0, 0.0946], ["P", "4i", 0, 0, 0.4529], ["P", "4j", 0.5, 0, 0.1923]]}}, "values": {"formation_energy_eV_per_atom": -1.029, "energy_above_hull_meV_per_atom": 29, "cohesive_energy_eV_per_atom": 4.32, "band_gap_eV": 0.0, "states_at_fermi_level_per_eV_per_atom": 0.46, "unenhanced_sommerfeld_coefficient_mJ_per_K2_per_mol_of_atoms": 1.08, "density_g_per_cm3": 5.53, "volume_Å3_per_atom": 18.27, "magnetic_order": "none", "dimensions_of_bonding": 3, "is_polar": false, "nearest_neighbours_Å": {"P–P": 2.26, "Pd–P": 2.34, "Ca–Pd": 3.06, "Ca–P": 3.09}, "neighbours": {"Ca1": "4 Pd at 3.06 Å and 8 P at 3.10 Å", "Ca2": "6 P (4 at 3.09 and 2 at 3.14 Å) and 8 Pd (4 at 3.14, 2 at 3.22 and 2 at 3.24 Å) [CaP₆ trigonal prism]", "Pd1": "4 P (2 at 2.46 and 2 at 2.49 Å) and 4 Pd at 2.89 Å [PdP₄ tetrahedron]", "Pd2": "3 P (1 at 2.34 and 2 at 2.35 Å) and 6 Ca (2 at 3.06 and 4 at 3.14 Å) [PdP₃ trigonal plane]", "P1": "1 P at 2.26 Å, 2 Pd at 2.35 Å and 6 Ca (4 at 3.10 and 2 at 3.14 Å)", "P2": "5 Pd (1 at 2.34, 2 at 2.46 and 2 at 2.49 Å) and 4 Ca at 3.09 Å"}, "lowest_mixture_of_other_formulas": [{"formula": "Ca4Pd5P5", "space_group": "Cmcm", "share_of_atoms": 0.636, "formation_energy_eV_per_atom": -1.073, "structure_is_from": "the Materials Project"}, {"formula": "Ca2Pd3P3", "space_group": "Immm", "share_of_atoms": 0.364, "formation_energy_eV_per_atom": -1.02, "structure_is_by_analogy": true}], "energy_above_that_mixture_meV_per_atom": 25}, "notes_on_the_results": {"notes": ["Through its 8 P, Ca1 shares faces with 4 Ca, edges with 8 Ca and 4 Pd, and corners with 8 Ca and 8 Pd. Through its 6 P, Ca2 shares faces with 2 Ca, edges with 4 Ca and 8 Pd, and corners with 8 Ca (Ca–P–Ca 135 to 138°) and 8 Pd. Through its 4 P, Pd1 shares edges with 4 Ca and 4 Pd, and corners with 8 Ca and 8 Pd (Pd–P–Pd 111 to 125°). Through its 3 P, Pd2 shares edges with 6 Ca, and corners with 4 Ca and 6 Pd (Pd–P–Pd 121 to 125°).", "The crystal lies 29 meV per atom above another structure of this formula, one from OQMD in space group Pmmm. That structure has a formation energy of −1.058 eV per atom and 18.3 Å³ per atom, and is listed with 11 atoms in its primitive cell. On its own mesh of k-points, that structure's gap is zero in r²SCAN.", "No lower state came from starting with parallel or opposed spins."]}, "run_times": {"relaxation_and_ground_state": ["The learned potential PET-MAD, first guess at the structure, which DFT may not use (11 atoms): 16 s on 4 vCPUs (Intel Xeon).", "r²SCAN single point, 7 runs (11 atoms): from 11 s (49 k-points, spin-polarised) to 38 s (144 k-points, spin-polarised, light settings) on 4 vCPUs, summing to 3.1 min.", "r²SCAN single point, 5 runs: from 10 s (11 atoms, 560 k-points) to 31 s (22 atoms, 100 k-points, spin-polarised, light settings) on 16 vCPUs, summing to 93 s.", "r²SCAN relaxation (11 atoms, 200 k-points, 6 steps): 13 s on 16 vCPUs (Intel Xeon).", "r²SCAN single point with band energies (11 atoms, 240 k-points, bands at 186 k-points): 11 s on 16 vCPUs (AMD EPYC).", "Together these used 45 vCPU-minutes."]}}